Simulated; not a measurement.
{"formula": "RbSm2CuSe4", "space_group": "Cmcm", "property": "dielectric response", "method": {"name": "r²SCAN perturbation theory for the field, and r²SCAN+rVV10 finite displacements for the vibrations, at 0 K", "program": "our DFT code", "known_error": "In our tests against measurements, in r²SCAN, electronic permittivities over 5, in transition metals' compounds, were typically 16% too high (12 crystals), and static ones under 20 in those compounds were 13% off (10, mostly measured at room temperature), but no tested crystal had 4f in the core without being an oxide."}, "notes": ["In our tests on crystals that have gaps under 1.5 eV and no Pb or Bi, the electronic permittivity was up to 40% off.", "Our six compounds of Cu had electronic permittivities 15 to 38% too high.", "The indices and the reflectance, at normal incidence, hold well below the gap and above the vibrations, and the polarisability is by Clausius and Mossotti's relation. A single permittivity is a mean over directions, and the single index and the reflectance follow from the mean electronic permittivity. The principal indices are listed lowest first, and the birefringence is their spread.", "Tensors have x along a and y in the plane of a and b, and a Born tensor is that of the atom at its site's listed position, with a row for each direction of the field. An element's sites are numbered in the structure's order.", "The listed frequencies are harmonic, at Γ and transverse, with each degenerate set given once. Stability away from Γ wasn't calculated.", "The remaining notes are on the crystal's structure and ground state.", "Sm is calculated as trivalent, with its 4f electrons held in the core, so their moment and levels are left out. Its PAW file is pslibrary's, regenerated with an added f projector that was set by agreement with VASP.", "Sm's empty 4f level may really lie below the conduction band, and narrow the gap.", "r²SCAN+rVV10 puts Cu's and Ag's filled d levels too high, so such a compound's gap is typically 0.6 to 1.1 eV too narrow, and can close."], "caution": "Some of these results are doubtful; see the notes after them.", "structure": {"cell": {"a": 4.165, "b": 14.339, "c": 14.424}, "sites": [["Rb", "4c", 0, 0.1086, 0.25], ["Sm", "8f", 0, 0.3652, 0.0628], ["Cu", "4c", 0, 0.838, 0.25], ["Se", "4a", 0, 0, 0], ["Se", "4c", 0, 0.43, 0.25], ["Se", "8f", 0, 0.2638, 0.6132]], "relaxed_in": "r²SCAN+rVV10", "starting_structure": "a measured one from the Crystallography Open Database"}, "values": {"static_permittivity": 14.6, "electronic_permittivity": 6.64, "ionic_permittivity": 7.93, "refractive_index": 2.58, "principal_refractive_indices": [2.438, 2.62, 2.667], "birefringence": 0.23, "reflectance_below_the_gap": 0.194, "electronic_polarisability_Å3_per_formula_unit": 33.6, "static_permittivity_tensor": [[15.8, 0, 0], [0, 11.7, 0], [0, 0, 16.2]], "electronic_permittivity_tensor": [[6.86, 0, 0], [0, 5.94, 0], [0, 0, 7.11]], "born_charges_e": [{"site": "Rb", "mean": 1.24, "tensor": [[1.05, 0, 0], [0, 1.52, 0], [0, 0, 1.14]]}, {"site": "Sm", "mean": 4.12, "tensor": [[4.41, 0, 0], [0, 3.57, 0], [0, 0.37, 4.39]]}, {"site": "Cu", "mean": 0.47, "tensor": [[0.61, 0, 0], [0, 0.46, 0], [0, 0, 0.35]]}, {"site": "Se1", "mean": -2.89, "tensor": [[-3.76, 0, 0], [0, -3.22, 1.0], [0, 0.88, -1.71]]}, {"site": "Se2", "mean": -2.25, "tensor": [[-1.68, 0, 0], [0, -1.42, 0], [0, 0, -3.64]]}, {"site": "Se3", "mean": -2.41, "tensor": [[-2.53, 0, 0], [0, -2.23, 0.42], [0, 0.6, -2.46]]}], "infrared_active_frequencies_cm-1": [28, 61, 66, 72, 73, 80, 91, 100, 106, 116, 128, 142, 152, 157, 158, 166, 167, 170, 173, 200, 209], "permittivity_that_each_adds": [0.63, 0.16, 0.1, 0.49, 0.06, 0.01, 0.01, 0.01, 0.29, 0.6, 2.02, 0.72, 0.37, 0.01, 0.97, 0.08, 1.23, 0.06, 0.07, 0.0, 0.02], "other_optical_frequencies_cm-1": [39, 49, 61, 64, 68, 68, 78, 91, 98, 98, 109, 110, 121, 127, 140, 144, 146, 170, 171, 172, 180, 188, 190, 200], "highest_polar_longitudinal_frequency_cm-1": 216}, "ground_state": {"method": "r²SCAN+rVV10", "program": "our DFT code", "energy_above_hull_meV_per_atom": 0, "magnetic_order_without_4f_moments": "none"}, "notes_on_the_results": {"notes": ["The least direct gap is only 1.12 eV in r²SCAN+rVV10, whose gaps are usually too narrow, so the electronic permittivity and the figures that grow with it may be too large. In our tests r²SCAN's ε∞ was 7% above measurement in GaAs, but 29% in Cu₂O, whose band edge has d states.", "Of the 7.93 that the ions add to the mean permittivity, 2.02 comes from the vibration at 128 cm⁻¹ (kinetic energy 78% Se and 22% Sm), 1.23 from that at 167 cm⁻¹ (68% Se, 20% Sm and 13% Cu) and 0.97 from that at 158 cm⁻¹ (68% Se, 16% Sm and 15% Cu). The lowest vibration that adds 0.1 or more is at 28 cm⁻¹ (43% Se, 42% Sm and 14% Rb), and adds 0.63. The polar vibrations' mean frequency, weighted by what each adds and taken over inverse squares, is 78 cm⁻¹.", "The lowest optical vibration's kinetic energy is 43% Se, 42% Sm and 14% Rb, and the highest one's 70% Se and 22% Sm.", "The structure's symmetry forbids piezoelectricity."]}, "run_times": {"this_property": ["Our DFT code, r²SCAN+rVV10 finite-difference Γ-point phonons with their ground state (16 atoms, 80 k-points): 14 min on 16 vCPUs (AMD EPYC).", "Our DFT code, r²SCAN DFPT permittivity and Born charges with their ground state (16 atoms, 80 k-points, 384-point k-mesh for the field's response in a reduced basis): 12 min on 16 vCPUs (AMD EPYC).", "Together these used 6.9 vCPU-hours."]}}